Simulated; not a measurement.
{"formula": "Cs3PmAc2Se6", "space_group": "C2/m", "property": "effective masses", "method": {"name": "r²SCAN+rVV10 without spin–orbit coupling or phonons, as the bare bands' conductivity masses, averaged over each edge's carriers at 300 K", "program": "Our DFT code and BoltzTraP2 26.3.1", "known_error": "We have no test with 4f electrons in the core, and in our tests against HSE06 with spin–orbit coupling, r²SCAN's mean masses were 8% off for the electrons of 12 semiconductors and 13% off for the holes of nine, which were mostly too light."}, "notes": ["A carrier's mass is the harmonic mean over directions.", "The distance to the next band is the least at one k-point, among the states within 0.1 eV of the edge.", "Spin–orbit coupling on its heavy atoms can change the masses markedly.", "Real 4f levels, which are left out, can lie within the gap, and then take the place of a band edge.", "Coordinates of k are in the reciprocal axes of the conventional cell.", "The remaining notes are on the crystal's structure and ground state.", "Pm is calculated as trivalent, with its 4f electrons held in the core, so their moment and levels are left out. Its PAW file is pslibrary's, regenerated with an added f projector that was set by agreement with VASP.", "The gap in r²SCAN+rVV10 is usually too narrow, but the 4f levels that are left out, above all Pr's and Tb's, can really lie inside a wide gap, and make the real one narrower still.", "With spin–orbit coupling a gap in r²SCAN+rVV10 is usually too narrow, so it needn't be nearer the real one than the gap without.", "The ground state's values with spin–orbit coupling are our DFT code's without it, plus the changes that VASP finds in r²SCAN, since our DFT code can't add it with our PAW files that hold 4f electrons in the core."], "caution": "The crystal's structure or ground state is in some doubt; see the notes after the results.", "structure": {"cell": {"a": 7.803, "b": 13.514, "c": 8.742, "beta": 107.32}, "sites": [["Cs", "2a", 0, 0, 0], ["Cs", "4g", 0, 0.3312, 0], ["Pm", "2d", 0, 0.5, 0.5], ["Ac", "4h", 0, 0.1665, 0.5], ["Se", "4i", 0.2456, 0, 0.6968], ["Se", "8j", 0.2253, 0.3399, 0.6957]], "relaxed_in": "r²SCAN+rVV10", "starting_structure": "a calculated one from the Alexandria database"}, "values": {"electron_mass_mₑ": 0.52, "electron_masses_by_direction_mₑ": {"along b": 0.48, "at 9° from a": 0.5, "at 9° from the normal to the ab plane": 0.6}, "electron_density_of_states_mass_mₑ": 1.2, "effective_density_of_conduction_states_at_300_K_per_cm3": 3.2e+19, "conduction_bottom_at": "zone-boundary point k = (0, 1, 0)", "distance_to_the_next_conduction_band_eV": 0.36, "hole_mass_mₑ": 1.2, "hole_masses_by_direction_mₑ": {"along a": 0.94, "along b": 0.96, "normal to the ab plane": 3.2}, "hole_density_of_states_mass_mₑ": 2.3, "effective_density_of_valence_states_at_300_K_per_cm3": 8.5e+19, "valence_top_at": "Γ", "distance_to_the_next_valence_band_eV": 0.0}, "ground_state": {"method": "r²SCAN+rVV10", "program": "our DFT code", "energy_above_hull_meV_per_atom": 6, "magnetic_order_without_4f_moments": "none"}, "notes_on_the_results": {"notes": ["Two bands meet at the valence top, to within 5 meV.", "The remaining notes are on the crystal's structure and ground state.", "The ground state's band edges weren't searched for again with spin–orbit coupling, so its gap with that may be too wide."]}, "run_times": {"this_property": ["Our DFT code, r²SCAN+rVV10 single point with band energies, 6 runs (12 atoms, 3×3×3 k-mesh): from 26 s (bands at 42 k-points) to 74 s (bands at 320 k-points) on 16 vCPUs (Intel Xeon), summing to 5.9 min.", "BoltzTraP2, band interpolation and Boltzmann transport (12 atoms, 9 bands, 800 irreducible k-points): 32 s on 4 vCPUs (AMD EPYC).", "Together these used 97 vCPU-minutes."]}}